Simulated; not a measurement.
{"formula": "Na3RhCl6", "space_group": "P-31c", "property": "electric field gradients and quadrupole couplings", "method": {"name": "r²SCAN", "program": "dft", "known_error": "In our tests on 74 crystals, 83 quadrupole couplings of various elements lay typically 10% from the measured ones, and within 25% four times in five, though small ones can be far off."}, "notes": ["The gradients are for atoms at rest. Vzz is the tensor's principal value of largest size. A coupling is the size of eQVzz/h, for the isotope's tabulated quadrupole moment Q (Stone, IAEA, INDC(NDS)-0833, 2021). A site's number counts its element's sites in the structure's order.", "The remaining notes are on the crystal's structure and ground state.", "In our tests on compounds of Rh, Ir, Pd, Pt or Au with oxygen or a halogen, the gap in r²SCAN was typically 30 to 50% narrower than HSE06's, which may itself be too wide."], "values": {"sites": {"Na1": {"Vzz_1e21_V_per_m2": 0.4, "asymmetry": 0.0, "isotope": "23Na", "quadrupole_coupling_size_MHz": 1.0, "highest_NQR_line_MHz": 0.5}, "Na2": {"Vzz_1e21_V_per_m2": 0.058, "asymmetry": 0.0, "isotope": "23Na", "quadrupole_coupling_size_MHz": 0.147, "highest_NQR_line_MHz": 0.073}, "Rh": {"Vzz_1e21_V_per_m2": 0.3, "asymmetry": 0.0}, "Cl": {"Vzz_1e21_V_per_m2": 18.2, "asymmetry": 0.1, "Vzz_axis": "towards a neighbouring Rh", "isotope": "35Cl", "quadrupole_coupling_size_MHz": 36.0, "highest_NQR_line_MHz": 18.1}}}, "structure": {"cell": {"a": 6.807, "c": 11.957}, "sites": [["Na", "2a", 0, 0, 0.25], ["Na", "4f", "1/3", "2/3", 0.5414], ["Rh", "2c", "1/3", "2/3", 0.25], ["Cl", "12i", 0.0573, 0.3801, 0.1343]], "relaxed_in": "r²SCAN", "starting_structure": "a calculated one from the Open Quantum Materials Database"}, "ground_state": {"method": "r²SCAN", "program": "dft", "energy_above_hull_meV_per_atom": 11, "magnetic_order": "none"}, "notes_on_the_results": {"notes": ["Among the atoms of Cl, Vzz lies along 6 different directions.", "By Löwdin's projections, Cl's p orbital along the axis of Vzz holds 1.64 electrons, and the two across it 1.95 each on average. These counts move charge from anions to cations, so they compare only between sites with like neighbours, and to about 0.03 electron. In our tests such counts followed large changes of a gradient, but not always those of about 10%."]}, "run_times": {"this_property": ["r²SCAN single point with electric field gradients (20 atoms, 96 k-points): 13 s on 4 vCPUs (AMD EPYC).", "r²SCAN single point (20 atoms, 96 k-points): 22 s on 4 vCPUs (AMD EPYC).", "Together these used 2.3 vCPU-minutes."]}}